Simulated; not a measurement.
{"material": "Al0.75Sc0.25N with Lu on 2.08% of the cation sites, stress-free", "wanted": "its permittivity, stiffness and piezoelectric constants", "series": ["Al0.75Sc0.25N with 1 X on cation sites, in a cell of 48 formula units, stress-free: the element X changes", "Wurtzites with 1 Lu on cation sites, in a cell of 48 formula units, stress-free: the host changes", "Al0.75Sc0.25N with n Lu on cation sites, in a cell of 48 formula units, stress-free: the number n changes"], "method": "Plane-wave PAW DFT in our DFT code, at 0 K, in a neutral periodic cell of 48 formula units, Al35Sc12LuN48, with a smooth cutoff centred at 570 eV (510 in HSE06). Structures were searched with the learned potential PET-MAD, and relaxed on the forces of r²SCAN+rVV10. The cations are in one fixed quasi-random arrangement. The cell's a and c are relaxed, and it keeps its hexagonal shape. Values in r²SCAN, PBEsol, LDA and HSE06 are each relaxed again in that functional, on its own lattice. Gaps are between the last filled and the first empty level on four k-points that include Γ, after a search for lower electronic states. Optical permittivities and Born charges are by perturbation theory, on k-points that our DFT code refines. The ions' harmonic response, the stiffness and the Berry phases are by finite differences on the k-point (¼, ¼, ¼), and in HSE06 on those four points.", "definitions": "Permittivities are relative and at fixed strain, stiffnesses are at fixed field, and piezoelectric constants are the proper ones. All are those of one domain, with no part from moving walls, hopping defects or a change of phase. Axis 3 is c, from a cation to the anion that it bonds along c, and the tensors are averaged about it. d33f = e33/C33 and e31f = e31 − e33·C13/C33 are a clamped film's, kt² = e33²/(e33² + ε₀·ε33·C33), and the sound speed is the longitudinal one at open circuit. The effective polar frequency is that at which one vibration with all the Born charges' strength would give the ions' part of the permittivity. The shifts are means along axis 3, for a field or a strain along it, and linearity is tested only there. Coordinations are Hoppe's effective ones.", "known_errors": ["Mean errors of r²SCAN+rVV10 against measurements at room temperature, with marks that were set beforehand: undoped wurtzites' stiffness, 5% on 15 values (mark 10%); undoped wurtzites' piezoelectric constants, 17% on 6 values (mark 20%); undoped wurtzites' static permittivity, 8% on 5 values (mark 15%); AlScN's stiffness, 5% on 14 values (mark 10%) and 8% on 6 changes with doping (mark 50%); AlScN's piezoelectric constants e, 10% on 11 values (mark 20%) and 22% on 2 changes with doping (mark 50%); AlScN's piezoelectric constants d, 13% on 7 values (mark 30%); d33 in wurtzite alloys other than AlScN, 57% on 4 values (mark 30%), which misses; their gain in d33, 37% on 6 changes with doping (mark 50%); AlN alloys' coupling, 36% on 7 values (mark 30%) and 65% on 2 changes with doping (mark 50%), which misses; AlN alloys' sound speed, 6% on 5 values (mark 7%) and 20% on 3 changes with doping (mark 50%); AlN alloys' static permittivity, 19% on 8 values (mark 20%); wurtzites' optical permittivity, 12% on 11 values (mark 10%) and 37% on 5 changes with doping (mark 50%), which misses.", "For AlN and its alloys alone, the sizes were off by these amounts: static permittivity −35 to +15% (9 values); constants e −13 to +24% (14 values); constants d −22 to +28% (9 values); coupling −4 to +94% (7 values); stiffness −16 to +14% (19 values); optical permittivity −6 to −3% (3 values).", "Most alloys' measured values are films' or resonators', and laboratories differ by up to about half, so that error may not all be the method's. Strained films, GaN's piezoelectric constants and hosts other than AlN, GaN and ZnO weren't checked against measurements.", "Against denser k-meshes, in three alloys, the semilocal permittivities, stiffnesses and e33 moved by 0.2% at most, and the shears' e by under 2%.", "In 8 polar cells VASP, along our DFT code's patterns of shifts, differed on average by 12.6% in the ions' part of ε33, 1.2% in e33 and 0.3% in C33.", "In 12 nitride alloys, the standard deviation between two or three quasi-random arrangements was 0 to 8% in e33, 1 to 12% in d33f and 0 to 5% in ε33."], "phases": {"wurtzite": {"static_permittivity_33": {"r²SCAN+rVV10": 12.11, "r²SCAN": 12.12, "PBEsol": 12.96, "LDA": 12.74, "HSE06": 12.0}, "static_permittivity_11": {"r²SCAN+rVV10": 9.14, "r²SCAN": 9.18, "PBEsol": 9.69, "LDA": 9.5, "HSE06": 8.99}, "optical_permittivity_33": {"r²SCAN+rVV10": 5.05, "r²SCAN": 5.03, "PBEsol": 5.53, "LDA": 5.47, "HSE06": 4.83}, "optical_permittivity_11": {"r²SCAN+rVV10": 4.85, "r²SCAN": 4.83, "PBEsol": 5.27, "LDA": 5.21, "HSE06": 4.64}, "e33_C_per_m2": {"r²SCAN+rVV10": 2.24, "r²SCAN": 2.16, "PBEsol": 2.36, "LDA": 2.48, "HSE06": 2.25}, "e31_C_per_m2": {"r²SCAN+rVV10": -0.71, "r²SCAN": -0.68, "PBEsol": -0.73, "LDA": -0.77, "HSE06": -0.7}, "e15_C_per_m2": {"r²SCAN+rVV10": -0.28, "r²SCAN": -0.27, "PBEsol": -0.29, "LDA": -0.3, "HSE06": -0.27}, "d33_pm_per_V": {"r²SCAN+rVV10": 15.1, "r²SCAN": 14.2, "PBEsol": 18.7, "LDA": 19.7, "HSE06": 15.3}, "d31_pm_per_V": {"r²SCAN+rVV10": -5.7, "r²SCAN": -5.3, "PBEsol": -7.0, "LDA": -7.3, "HSE06": -5.7}, "d15_pm_per_V": {"r²SCAN+rVV10": -2.7, "r²SCAN": -2.6, "PBEsol": -3.0, "LDA": -3.0, "HSE06": -2.6}, "d33f_pm_per_V": {"r²SCAN+rVV10": 9.13, "r²SCAN": 8.75, "PBEsol": 10.66, "LDA": 10.93, "HSE06": 9.26}, "e31f_C_per_m2": {"r²SCAN+rVV10": -1.9, "r²SCAN": -1.79, "PBEsol": -2.1, "LDA": -2.26, "HSE06": -1.9}, "thickness_coupling_kt2_percent": {"r²SCAN+rVV10": 16.0, "r²SCAN": 15.0, "PBEsol": 18.0, "LDA": 19.4, "HSE06": 16.4}, "C33_GPa": {"r²SCAN+rVV10": 245, "r²SCAN": 247, "PBEsol": 221, "LDA": 227, "HSE06": 243}, "C11_GPa": {"r²SCAN+rVV10": 325, "r²SCAN": 324, "PBEsol": 306, "LDA": 321, "HSE06": 327}, "C12_GPa": {"r²SCAN+rVV10": 147, "r²SCAN": 144, "PBEsol": 144, "LDA": 154, "HSE06": 146}, "C13_GPa": {"r²SCAN+rVV10": 130, "r²SCAN": 127, "PBEsol": 128, "LDA": 137, "HSE06": 130}, "C44_GPa": {"r²SCAN+rVV10": 104, "r²SCAN": 104, "PBEsol": 96, "LDA": 101, "HSE06": 105}, "sound_speed_along_c_km_per_s": {"r²SCAN+rVV10": 9.05, "r²SCAN": 9.05, "PBEsol": 8.71, "LDA": 8.79, "HSE06": 9.04}, "gap_eV": {"r²SCAN+rVV10": 3.92, "r²SCAN": 3.96, "PBEsol": 3.43, "LDA": 3.4, "HSE06": 4.81}, "lattice_constants_A": {"r²SCAN+rVV10": [3.231, 5.012], "r²SCAN": [3.234, 5.026], "PBEsol": [3.237, 5.003], "LDA": [3.213, 4.954], "HSE06": [3.233, 5.011]}, "what_explains_them_in_r²SCAN+rVV10": {"c_over_a": 1.551, "mean_u": 0.3912, "least_and_most_buckling_of_a_column_A": [0.33, 0.63], "volume_per_cation_site_A3": 22.66, "density_g_per_cm3": 3.559, "by_element": {"Al": {"coordination": 4.0, "bond_A": 1.904, "bader_charge_e": 2.49, "born_charge_11_33_e": [2.61, 2.74], "shift_against_N_pm_per_MV_per_cm": 0.25, "shift_against_N_pm_per_percent_of_strain": 0.98}, "Sc": {"coordination": 4.0, "bond_A": 2.074, "bader_charge_e": 1.88, "born_charge_11_33_e": [2.99, 3.25], "shift_against_N_pm_per_MV_per_cm": 0.44, "shift_against_N_pm_per_percent_of_strain": 2.27}, "Lu": {"coordination": 4.0, "bond_A": 2.134, "bader_charge_e": 1.91, "born_charge_11_33_e": [2.84, 2.95], "shift_against_N_pm_per_MV_per_cm": 0.32, "shift_against_N_pm_per_percent_of_strain": 2.14}, "N": {"coordination": 3.8, "bond_A": 1.934, "bader_charge_e": -2.33, "born_charge_11_33_e": [-2.71, -2.87]}}, "largest_shear_stress_that_the_held_shape_leaves_GPa": 0.6, "effective_polar_frequency_11_33_per_cm": [622, 513], "ions'_part_of_the_permittivity_33": {"linear": 7.06, "between fields of ±1 MV/cm": 7.04}, "with_the_ions_clamped": {"e33_C_per_m2": -0.5, "C33_GPa": 383}, "ions'_part_of_e33_C_per_m2": {"linear": 2.74, "between strains of ±0.5%": 2.74}}}}, "changes": {"from": "AlN with Sc on 25% of the cation sites, stress-free", "the wurtzite phase's static permittivity along c": {"r²SCAN+rVV10": 0.14, "r²SCAN": 0.14, "PBEsol": 0.16, "LDA": 0.16, "HSE06": 0.14, "methods_agree_on_the_sign": "yes"}, "the wurtzite phase's e33, in C/m²": {"r²SCAN+rVV10": -0.01, "r²SCAN": -0.01, "PBEsol": 0.0, "LDA": -0.01, "HSE06": -0.02, "methods_agree_on_the_sign": "too close to tell"}, "the wurtzite phase's d33 with its plane clamped, in pm/V": {"r²SCAN+rVV10": 0.07, "r²SCAN": 0.09, "PBEsol": 0.11, "LDA": 0.09, "HSE06": 0.06, "methods_agree_on_the_sign": "yes"}, "the wurtzite phase's thickness coupling kt², in %": {"r²SCAN+rVV10": -0.1, "r²SCAN": 0.0, "PBEsol": 0.0, "LDA": -0.1, "HSE06": -0.2, "methods_agree_on_the_sign": "too close to tell"}, "the wurtzite phase's C33, in GPa": {"r²SCAN+rVV10": -3, "r²SCAN": -4, "PBEsol": -3, "LDA": -3, "HSE06": -3, "methods_agree_on_the_sign": "yes"}}, "r²SCAN+rVV10_structure_of_the_wurtzite_phase": {"cell_A": [[9.693, 0.0, 0.0], [0.0, 11.192, 0.0], [0.0, 0.0, 10.025]], "fractional_positions": {"Al": "0.9984 0.0052 0.0011; 0.1619 0.2506 0.0022; 0.9990 0.1631 0.2513; 0.1623 0.4062 0.2488; 0.9934 0.0015 0.5020; 0.1535 0.2530 0.5015; 0.9946 0.1686 0.7522; 0.1587 0.4141 0.7536; 0.9987 0.4933 0.9947; 0.1594 0.9232 0.2567; 0.9947 0.4966 0.5107; 0.1573 0.7539 0.5140; 0.9903 0.6633 0.7507; 0.1591 0.9227 0.7480; 0.3316 0.1737 0.2630; 0.5033 0.4108 0.2571; 0.5097 0.2492 0.4996; 0.3326 0.4950 0.0067; 0.5030 0.7485 0.9961; 0.5072 0.9222 0.2583; 0.5108 0.7518 0.5059; 0.5047 0.9136 0.7458; 0.8358 0.2474 0.9996; 0.6687 0.1623 0.2583; 0.6743 0.9984 0.5048; 0.8345 0.2491 0.5047; 0.6756 0.1642 0.7472; 0.8356 0.4149 0.7538; 0.6662 0.5018 0.9975; 0.8339 0.7513 0.9958; 0.8337 0.9235 0.2540; 0.6770 0.5022 0.5059; 0.8331 0.7514 0.5088; 0.6759 0.6701 0.7541; 0.8398 0.9168 0.7493", "Sc": "0.1607 0.7537 0.9806; 0.3312 0.0003 0.0076; 0.5037 0.2533 0.0017; 0.3329 0.9955 0.4831; 0.3285 0.1652 0.7355; 0.5048 0.4178 0.7399; 0.3351 0.6741 0.2425; 0.3271 0.4962 0.4844; 0.3355 0.6667 0.7409; 0.6727 0.9953 0.9935; 0.8324 0.4084 0.2448; 0.6653 0.6717 0.2429", "Lu": "0.0019 0.6681 0.2491", "N": "0.9991 0.0028 0.1931; 0.1649 0.2437 0.1947; 0.9959 0.1642 0.4418; 0.1439 0.4106 0.4368; 0.9972 0.0061 0.6908; 0.1462 0.2560 0.6894; 0.9988 0.1692 0.9434; 0.1668 0.4147 0.9444; 0.0106 0.4872 0.1804; 0.1716 0.7713 0.1851; 0.9979 0.6634 0.4664; 0.1451 0.9105 0.4446; 0.9979 0.4984 0.7009; 0.1493 0.7567 0.7077; 0.9835 0.6547 0.9425; 0.1552 0.9318 0.9344; 0.3334 0.0057 0.2283; 0.5022 0.2458 0.2125; 0.3300 0.1848 0.4556; 0.5191 0.4137 0.4498; 0.3332 0.9831 0.6924; 0.5160 0.2408 0.6885; 0.3233 0.1739 0.9439; 0.4996 0.4285 0.9458; 0.3325 0.4838 0.2054; 0.5003 0.7699 0.1837; 0.3321 0.6846 0.4612; 0.5205 0.9108 0.4455; 0.3170 0.4904 0.6883; 0.5192 0.7522 0.6930; 0.3434 0.6575 0.9555; 0.4979 0.9056 0.9331; 0.6673 0.0030 0.2029; 0.8322 0.2321 0.1893; 0.6724 0.1630 0.4483; 0.8343 0.4145 0.4540; 0.6727 0.9984 0.6976; 0.8343 0.2510 0.6941; 0.6794 0.1702 0.9343; 0.8308 0.4128 0.9472; 0.6542 0.4943 0.1857; 0.8305 0.7691 0.1827; 0.6719 0.6656 0.4514; 0.8346 0.9152 0.4459; 0.6850 0.5095 0.6954; 0.8344 0.7538 0.6974; 0.6695 0.6677 0.9472; 0.8509 0.9108 0.9365"}}, "run_times": ["one phase's search with PET-MAD, and its r²SCAN+rVV10 relaxations in our DFT code, 2 runs (96 atoms): 145 to 224 s each on 8 vCPUs (AMD EPYC).", "r²SCAN+rVV10 relaxations and responses to fields and strains, for 1 phase, in our DFT code (96 atoms): 917 s on 16 vCPUs (AMD EPYC).", "the phases relaxed again in r²SCAN, in our DFT code, with steps from PET-MAD (96 atoms): 65 s on 8 vCPUs (AMD EPYC).", "r²SCAN relaxations and responses to fields and strains, for 1 phase, in our DFT code (96 atoms): 530 s on 16 vCPUs (AMD EPYC).", "the phases relaxed again in PBEsol, in our DFT code, with steps from PET-MAD (96 atoms): 55 s on 8 vCPUs (AMD EPYC).", "PBEsol relaxations and responses to fields and strains, for 1 phase, in our DFT code (96 atoms): 364 s on 16 vCPUs (AMD EPYC).", "the phases relaxed again in LDA, in our DFT code, with steps from PET-MAD (96 atoms): 61 s on 8 vCPUs (AMD EPYC).", "LDA relaxations and responses to fields and strains, for 1 phase, in our DFT code (96 atoms): 391 s on 16 vCPUs (Intel Xeon).", "HSE06 relaxations and responses to fields and strains, for 1 phase, in our DFT code (96 atoms): 128 s on one H200."]}